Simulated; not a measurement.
{"formula": "Mg4RhIrIn2", "space_group": "P-6m2", "property": "optical response and colour of a metal", "method": {"name": "r²SCAN", "program": "dft", "known_error": "In our tests on 21 metals, its reflectance near 633 nm missed the measured one by 4 percentage points in the median, but by 19 to 28 in copper, TiN and AuAl₂, and in an earlier test by 38 in VN."}, "notes": ["The spectrum is that of independent particles, without local fields or spin–orbit coupling. The free electrons' damping isn't calculated, but taken as 0.1 eV. The transitions between bands are smeared by 0.1 eV, and their lifetimes, which would smooth peaks and dips, are left out.", "A reflectance is a flat surface's at normal incidence, and the colour is that of its mirror reflection in daylight. They and ε are means over polarisations. The film is free-standing and has that mean ε, and the sunlight is AM1.5G. The sphere is far smaller than the wavelength, and a value for a range is a mean over photon energy.", "The lowest plasmon is taken as the first energy at which ε₁ rises through zero with an ε₂ under 2, or under 5 if that zero is sharp. The strongest peak of energy loss can lie far higher. Over 8 eV ε₁ often grazes zero, so the plasmon can be many eV wide, and another zero could have counted. Its energy hasn't been tested against measurement."], "values": {"unscreened_plasma_energy_of_free_electrons_eV": 5.28, "least_unscreened_plasma_energy_over_polarisations_eV": 4.5, "polarisation_of_plasmon_and_onset": "across c", "lowest_plasmon_eV": 12.99, "interband_onset_eV": null, "reflectance_percent": {"450 nm": 47, "550 nm": 54, "633 nm": 53, "650 nm": 52}, "permittivity_at_633_nm": {"ε1": -1.8, "ε2": 15}, "interband_ε2": {"0.5 eV": 68, "0.75 eV": 36, "1 eV": 19, "1.25 eV": 16, "1.5 eV": 11, "2 eV": 15, "3 eV": 8.1, "5 eV": 5.5}, "plasmonic_quality_−ε1/ε2_at_633_nm": 0.12, "colour_CIELAB": {"L*": 79, "a*": -4, "b*": 6, "C*": 7}, "sunlight_absorbed_by_an_opaque_piece_percent": 37, "daylight_through_a_10_nm_film_percent": 32, "width_of_hyperbolic_range_eV": 0.0, "absorption_of_a_small_sphere_in_water_um2_per_um3": {"400 to 700 nm": 25, "700 to 1350 nm": 7.6}, "mean_interband_ε2_from_800_to_2500_nm": 26}, "structure": {"cell": {"a": 4.625, "c": 8.297}, "sites": [["Mg", "2g", 0, 0, 0.329], ["Mg", "2h", "1/3", "2/3", 0.1736], ["Rh", "1a", 0, 0, 0], ["Ir", "1d", "1/3", "2/3", 0.5], ["In", "1e", "2/3", "1/3", 0], ["In", "1f", "2/3", "1/3", 0.5]], "relaxed_in": "r²SCAN", "starting_structure": "a calculated one from the Open Quantum Materials Database"}, "ground_state": {"method": "r²SCAN", "program": "dft", "energy_above_hull_meV_per_atom": 13, "magnetic_order": "none"}, "notes_on_the_results": {"notes": ["The free electrons' plasma energy is 5.28 eV (5.6 across c and 4.5 along c). The plasmon is given for light polarised across c, where the crystal conducts best. With the transitions between bands, the lowest plasmon lies at 12.99 eV, where that polarisation's ε₁ rises through zero and ε₂, with the free electrons' part, is 0.53.", "Up to 8 eV, the mean ε₂ of the transitions between bands has local peaks of 15 at 2.0 eV and 6.8 at 6.2 eV. For light polarised across c, the ε₂ of the transitions between bands is already over 1 at 0.3 eV, the lowest energy that is looked at, so no onset is given. A clear window, in which it stays under 1 just above the plasmon, is looked for only where the plasmon lies under 5 eV.", "At 633 nm, by axis, ε is −4.6 + 13i across c and 3.8 + 18i along c. Depending on the polarisation, it reflects 55% across c and 49% along c, a contrast of 6 points.", "The absorption of a small sphere of it in water has no strong, clear peak between 0.5 and 5 eV, but rises to 83 μm² per μm³ by 5 eV. The sphere's plasmon needs ε₁ near −3.5 and a small ε₂.", "From 3.26 eV to 4.54 eV, ε₁ is negative for one polarisation and positive for another, and that is the widest of several such stretches. But to count as hyperbolic it has to be larger in size than ε₂ in both, and no such range is 0.05 eV wide. Within that stretch it comes nearest at 4.30 eV, where ε is −1.8 + 7.2i across c and 1.5 + 6.1i along c."]}, "run_times": {"this_property": ["r²SCAN single point with independent-particle optics (8 atoms, 600 k-points, 107 bands, k·p interpolation between the k-points): 86 s on 4 vCPUs (AMD EPYC)."]}}